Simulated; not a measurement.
{"formula": "Y4Ga12Ge", "space_group": "Im-3m", "property": "relaxed structure and formation energy", "method": {"name": "r²SCAN", "program": "dft", "known_error": "On alloys and other crystals with few anions or none in our tests, it missed measured formation enthalpies by 0.05 eV per atom and volumes by 1.5% on average. Its competing phases and elements may have used any of our builds. Put on one zero, their energies agreed within 0.13 meV per atom in nine of ten, but about one magnetic run in fifty ended in another state."}, "notes": ["A learned potential took the relaxation's first steps, and DFT finished it. No distortion of lower symmetry was looked for, except any that an order of spins or orbitals brings, so the crystal may be unstable against one.", "The hull is built from a list of measured and predicted phases of these elements, in the same method. Most of those were relaxed by a learned potential and then loosely by DFT, which in a few left the potential's cell as it was.", "In our tests the cohesive energies of 22 transition metals missed by 0.4 eV per atom on average, and a compound carries its elements' errors in proportion.", "The states at the Fermi level are averaged over about 0.1 eV.", "A label such as Ga1 counts that element's sites, in the structure's order.", "The formation energy is relative to hcp Y (ferromagnetic in r²SCAN, unlike the real metal; the moments lower that metal by about 40 meV per Y atom), α-Ga and diamond Ge.", "Our list of phases has no other structure of this formula, so none was compared."], "values": {"formation_energy_eV_per_atom": -0.474, "energy_above_hull_meV_per_atom": 80, "cohesive_energy_eV_per_atom": 3.68, "band_gap_eV": 0.0, "states_at_fermi_level_per_eV_per_atom": 0.57, "unenhanced_sommerfeld_coefficient_mJ_per_K2_per_mol_of_atoms": 1.33, "density_g_per_cm3": 6.36, "volume_Å3_per_atom": 19.43, "magnetic_order": "none", "dimensions_of_bonding": 3, "is_polar": false, "nearest_neighbours_Å": {"Ga–Ga": 2.72, "Ga–Ge": 2.72, "Y–Ga": 3.08}, "neighbours": {"Y": "12 Ga (6 at 3.08 and 6 at 3.13 Å) [distorted cuboctahedron]", "Ga1": "8 Ga (4 at 2.72 and 4 at 3.08 Å) and 4 Y at 3.08 Å [cuboctahedron]", "Ga2": "1 Ge at 2.72 Å, 4 Ga at 2.72 Å and 4 Y at 3.13 Å", "Ge": "6 Ga at 2.72 Å [octahedron]"}, "shortest_distances_of_other_pairs_Å": {"Y–Ge": 3.77}, "lowest_mixture_of_other_formulas": [{"formula": "Y3Ga8", "space_group": "C2/m", "share_of_atoms": 0.776, "formation_energy_eV_per_atom": -0.64, "structure_is_by_analogy": true}, {"formula": "YGa6", "space_group": "P4/nbm", "share_of_atoms": 0.165, "formation_energy_eV_per_atom": -0.345, "structure_is_from": "the Materials Project"}, {"formula": "Ge", "share_of_atoms": 0.059}], "energy_above_that_mixture_meV_per_atom": 80}, "structure": {"cell": {"a": 8.709}, "sites": [["Y", "8c", 0.25, 0.25, 0.25], ["Ga", "12d", 0.25, 0, 0.5], ["Ga", "12e", 0.3124, 0, 0], ["Ge", "2a", 0, 0, 0]], "relaxed_in": "r²SCAN", "before_relaxation": {"source": "a calculated one from the Alexandria database", "space_group": "Im-3m", "cell": {"a": 8.784}, "sites": [["Y", "8c", 0.25, 0.25, 0.25], ["Ga", "12d", 0.25, 0, 0.5], ["Ga", "12e", 0.3078, 0, 0], ["Ge", "2a", 0, 0, 0]]}}, "notes_on_the_results": {"notes": ["No lower state came from starting with parallel or opposed spins."]}, "run_times": {"relaxation_and_ground_state": ["The learned potential PET-MAD, first guess at the structure, which DFT may not use (17 atoms): 12 s on 4 vCPUs (AMD EPYC).", "r²SCAN single point, 6 runs (17 atoms): from 12 s (108 k-points, light settings) to 29 s (7×7×7 k-mesh) on 4 vCPUs (Intel Xeon), summing to 1.9 min.", "r²SCAN single point, 3 runs (spin-polarised, light settings): from 6 s (17 atoms, 5×5×5 k-mesh) to 11 s (34 atoms, 54 k-points) on 16 vCPUs (AMD EPYC), summing to 24 s.", "r²SCAN relaxation, 2 runs (17 atoms, 4 steps): 6 s (5×5×5 k-mesh) and 7 s (7×7×7 k-mesh) on 16 vCPUs (AMD EPYC).", "r²SCAN single point with band energies (17 atoms, 6×6×6 k-mesh, bands at 47 k-points): 19 s on 16 vCPUs (Intel Xeon).", "Together these used 23 vCPU-minutes."]}}